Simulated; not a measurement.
{"formula": "Y2AgSn3", "space_group": "Fmmm", "property": "Mössbauer parameters", "of": {"nucleus": "119Sn"}, "method": {"name": "r²SCAN", "program": "dft", "known_error": "In our tests its isomer shifts missed 27 measured ones by 0.12 mm/s on average, and its splittings were typically a quarter off, and too large for tin(II)."}, "notes": ["The parameters are for atoms at rest. Velocities are for the γ ray of 23.87 keV. The splitting has the sign of eQVzz, for the excited level's tabulated quadrupole moment Q of −132 mb (Stone, IAEA, INDC(NDS)-0833, 2021). A site's number counts its element's sites in the structure's order.", "The isomer shift is against CaSnO₃ or SnO₂, from the density at the nucleus by a straight line that is fitted to the measured shifts of 27 sites. How well it ranks similar crystals hasn't been tested.", "Spin–orbit coupling is left out, which can move the gradients at and beside Sn. In our tests it moved some heavy elements' by next to nothing, and Bi's in Bi₂Se₃ by over half.", "Where the asymmetry is near 1, the signs and Vzz's axis say little."], "caution": "The crystal's structure or ground state is in some doubt; see the notes after the results.", "structure": {"cell": {"a": 10.166, "b": 7.085, "c": 16.566}, "sites": [["Y", "8f", 0.25, 0.25, 0.25], ["Y", "8h", 0, 0.2424, 0], ["Ag", "8i", 0, 0, 0.3326], ["Sn", "8i", 0, 0, 0.1674], ["Sn", "16n", 0.2632, 0, 0.0862]], "relaxed_in": "r²SCAN", "starting_structure": "a guess, made by putting other elements into a known structure and scaling its cell"}, "values": {"sites": {"Sn1": {"isomer_shift_mm_per_s": 2.05, "quadrupole_splitting_mm_per_s": -1.31, "Vzz_1e21_V_per_m2": 15.7, "asymmetry": 0.2, "Vzz_axis": "along a"}, "Sn2": {"isomer_shift_mm_per_s": 1.96, "quadrupole_splitting_mm_per_s": -0.32, "Vzz_1e21_V_per_m2": 3.36, "asymmetry": 0.97, "Vzz_axis": "along b"}}, "mean_isomer_shift_mm_per_s": 1.99}, "ground_state": {"method": "r²SCAN", "program": "dft", "energy_above_hull_meV_per_atom": 185, "magnetic_order": "none"}, "notes_on_the_results": {"notes": ["By Löwdin's projections, Sn1's valence shell holds 1.45 s and 3.03 p electrons, of which the p orbital along the axis of Vzz holds 0.82 electrons, and the two across it 1.10 each on average; Sn2's valence shell holds 1.39 s and 2.89 p electrons, of which the p orbital along the axis of Vzz holds 0.96 electrons, and the two across it 0.97 each on average. These counts move charge from anions to cations, so they compare only between sites with like neighbours, and to about 0.03 electron. In our tests such counts followed large changes of a gradient, but not always those of about 10%. In a few test crystals an s electron was worth about +3.6 mm/s of shift, and a p electron −0.4.", "The remaining notes are on the crystal's structure and ground state.", "The crystal's relaxation moved far from the starting structure."]}, "run_times": {"this_property": ["r²SCAN single point with electric field gradients, 2 runs (12 atoms): 10 s (300 k-points) and 18 s (720 k-points) on 16 vCPUs (AMD EPYC).", "r²SCAN single point (12 atoms, 300 k-points): 13 s on 16 vCPUs (AMD EPYC).", "Together these used 11 vCPU-minutes."]}}